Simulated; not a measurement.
{"formula": "V6Mo5Ru", "space_group": "Immm", "property": "optical response and colour of a metal", "method": {"name": "r²SCAN", "program": "dft", "known_error": "In our tests on 21 metals, its reflectance near 633 nm missed the measured one by 4 percentage points in the median, but by 19 to 28 in copper, TiN and AuAl₂, and in an earlier test by 38 in VN."}, "notes": ["The spectrum is that of independent particles, without local fields or spin–orbit coupling. The free electrons' damping isn't calculated, but taken as 0.1 eV. The transitions between bands are smeared by 0.1 eV, and their lifetimes, which would smooth peaks and dips, are left out.", "A reflectance is a flat surface's at normal incidence, and the colour is that of its mirror reflection in daylight. They and ε are means over polarisations. The film is free-standing and has that mean ε, and the sunlight is AM1.5G. The sphere is far smaller than the wavelength, and a value for a range is a mean over photon energy. The dip is the lowest clear local minimum from 390 to 750 nm, and its place is only rough.", "The lowest plasmon is taken as the first energy at which ε₁ rises through zero with an ε₂ under 2, or under 5 if that zero is sharp. The strongest peak of energy loss can lie far higher. Over 8 eV ε₁ often grazes zero, so the plasmon can be many eV wide, and another zero could have counted. Its energy hasn't been tested against measurement."], "values": {"unscreened_plasma_energy_of_free_electrons_eV": 6.64, "least_unscreened_plasma_energy_over_polarisations_eV": 6.49, "polarisation_of_plasmon_and_onset": "none, as they are those of the mean ε", "lowest_plasmon_eV": 11.15, "interband_onset_eV": null, "reflectance_percent": {"450 nm": 56, "550 nm": 61, "633 nm": 61, "650 nm": 61}, "permittivity_at_633_nm": {"ε1": -1.3, "ε2": 31}, "dip_in_reflectance": {"wavelength_nm": 450, "reflectance_percent": 56}, "interband_ε2": {"0.5 eV": 68, "0.75 eV": 44, "1 eV": 40, "1.25 eV": 37, "1.5 eV": 32, "2 eV": 31, "3 eV": 26, "5 eV": 13}, "plasmonic_quality_−ε1/ε2_at_633_nm": 0.04, "colour_CIELAB": {"L*": 82, "a*": 0, "b*": 4, "C*": 4}, "sunlight_absorbed_by_an_opaque_piece_percent": 34, "daylight_through_a_10_nm_film_percent": 15, "width_of_hyperbolic_range_eV": 0.0, "absorption_of_a_small_sphere_in_water_um2_per_um3": {"400 to 700 nm": 9.5, "700 to 1350 nm": 3.8}, "mean_interband_ε2_from_800_to_2500_nm": 42}, "structure": {"cell": {"a": 4.308, "b": 6.087, "c": 12.912}, "sites": [["V", "4g", 0, 0.2502, 0], ["V", "8l", 0, 0.2498, 0.334], ["Mo", "2b", 0, 0.5, 0.5], ["Mo", "4i", 0, 0, 0.1667], ["Mo", "4j", 0.5, 0, 0.3347], ["Ru", "2c", 0.5, 0.5, 0]], "relaxed_in": "r²SCAN", "starting_structure": "a calculated one from the Alexandria database"}, "ground_state": {"method": "r²SCAN", "program": "dft", "energy_above_hull_meV_per_atom": 0, "magnetic_order": "none"}, "notes_on_the_results": {"notes": ["The free electrons' plasma energy is 6.64 eV (6.5 along a, 6.9 along b and 6.5 along c). The mean ε₁ first rises through zero at 2.51 eV, but with an ε₂ of 25 that is too damped to count as a plasmon. The lowest zero that is sharp, or has little loss, is the plasmon at 11.15 eV.", "Up to 8 eV, the mean ε₂ of the transitions between bands has a local peak of 4.4 at 7.6 eV. It is already over 1 at 0.3 eV, the lowest energy that is looked at, so no onset is given. A clear window, in which it stays under 1 just above the plasmon, is looked for only where the plasmon lies under 5 eV.", "The absorption of a small sphere of it in water has no strong, clear peak between 0.5 and 5 eV, but rises to 28 μm² per μm³ by 5 eV. The sphere's plasmon needs ε₁ near −3.5 and a small ε₂.", "From 3.15 eV to 3.35 eV, ε₁ is negative for one polarisation and positive for another, and that is the widest of several such stretches. But to count as hyperbolic it has to be larger in size than ε₂ in both, and no such range is 0.05 eV wide. Within that stretch it comes nearest at 3.32 eV, where ε is 0.49 + 27i along a, −0.32 + 27i along b and −0.38 + 26i along c."]}, "run_times": {"this_property": ["r²SCAN single point with independent-particle optics (12 atoms, 360 k-points, 180-point k-mesh for the optics, 197 bands, k·p interpolation between the k-points): 4.0 min on 4 vCPUs (AMD EPYC)."]}}